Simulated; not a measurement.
{"material": "monolayer α-In₂Se₃ (octahedral In down) on Sn(101)", "family": "contacts to monolayer semiconductors", "design": {"channel": "octa-down-In2Se3", "contact": "Sn", "face": "(101)"}, "system": "monolayer α-In₂Se₃ (octahedral In down) on Sn(101)", "channel": "α-In₂Se₃ (octahedral In down)", "contact": "Sn", "contact_structure": "white tin", "contact_face": "(101)", "method": "One unstrained sheet on a slab of the contact, relaxed in r²SCAN+rVV10 by our DFT code, with 0.1 eV of Gaussian smearing, from a structure that the learned potential PET-MAD had chosen and relaxed. The free sheet's HSE06 band edges, with spin–orbit shifts from r²SCAN in VASP, are placed by the electrostatic potential at the sheet's innermost atoms. The values are the cells' weighted mean.", "check_against_measurements": {"summary": "Against published spectra of 18 monolayers on clean conductors (such as those of Bruix et al.), hole barriers were 0.20 eV off (root mean square, and 0.64 at worst), and the change from one channel to another 0.13 eV off, while three monolayer transistors' electron barriers (Xing et al. and Liu et al.) were 0.16 to 0.63 eV under the calculated ones. The change from one contact to another is much less sure: in those spectra it was 0.23 eV off, no better than predicting no change (0.20), and in devices, mostly of thicker flakes that were calculated as one sheet, it was 0.34 eV off against 0.42, a gain that rests on one laboratory's series, with only 5 of 14 large calculated changes measured at half their size or more. One more measured contact gave no result, as its relaxation didn't settle. A later comparison, with one spectrum each of MoSSe, WSSe, PtTe₂, phosphorene, arsenene and PbI₂ (such as that of Sakano et al.), was worse: their hole barriers were 0.38 eV off (0.73 for phosphorene), and a change of channel 0.41 eV, against 0.73 for predicting none. Beyond those, only the dichalcogenides of Mo and W, PtSe₂, InSe and GaSe were compared. The other properties, the metallic compounds and most of the other contacts weren't.", "properties": {"electron barrier": {"bar": "missed, with an error of 0.23 eV in a change of contact in spectra, against 0.20 for predicting no change, though it met the bar in devices and, over all the spectra, for a change of channel", "least_change_taken_as_resolved": "0.45 eV"}, "hole barrier": {"bar": "missed, with an error of 0.23 eV in a change of contact in spectra, against 0.20 for predicting no change, though it met the bar in devices and, over all the spectra, for a change of channel", "least_change_taken_as_resolved": "0.45 eV"}}, "failed": {"a barrier's change between two contacts, against spectra": "an error in a change of 0.23 eV, against a bar of 0.40 and 0.20 for predicting no change, though it beat that against devices"}}, "limits": "This is an ideal, clean and static contact to an undoped sheet, unlike a metal that is evaporated straight onto one. The free sheet's edges are moved rigidly, which leaves out the contact's screening of the gap and the mixing of their states. Barriers read from transistors can be far lower. Only pure Fe, Co and Ni have spin, and no charge density wave is looked for, though a contact's free top layer can relax into one. The sheet can shift one thin slab's work function by up to about 0.3 eV.", "notes": ["its edges are moved with the potential at its middle, so once carriers enter a band that lies on one side, the barriers can be off by about 0.3 eV"], "caution": "Some of these results are doubtful; see the notes after them.", "definitions": "The electron barrier is the sheet's conduction edge less the Fermi level, and the hole barrier the Fermi level less its valence edge. The spacing is between the two facing planes of atoms. The work of separation parts the two without letting either relax.", "free_sheet": {"structure": "α", "lattice_A": [4.028, 4.028], "ionisation_energy_eV": 6.893, "electron_affinity_eV": 5.355}, "values": {"electron_barrier_eV": -0.458, "hole_barrier_eV": 1.996, "work_function_of_slab_underside_eV": 4.304, "vacuum_level_change_on_adding_sheet_eV": -0.459, "rigid_work_of_separation_J_per_m2": 0.474, "spacing_between_outer_planes_A": 2.767}, "cells": [{"contact_thickness": "8 planes", "contact_strains": [0.025, -0.0322], "area_A2": 154.55, "weight": 0.5, "values": {"electron_barrier_eV": -0.441, "hole_barrier_eV": 1.979, "work_function_of_slab_underside_eV": 4.372, "vacuum_level_change_on_adding_sheet_eV": -0.515, "rigid_work_of_separation_J_per_m2": 0.462, "spacing_between_outer_planes_A": 2.796}, "largest_force_eV_per_A": 0.022, "structure_from_learned_potential": {"cell_A": [[-10.07, -3.488, 0.0], [4.028, -13.953, 0.0], [0.0, 0.0, 32.605]], "symbols": ["Se", "In", "Se", "In", "Se", "Se", "In", "Se", "In", "Se", "Se", "In", "Se", "In", "Se", "Se", "In", "Se", "In", "Se", "Se", "In", "Se", "In", "Se", "Se", "In", "Se", "In", "Se", "Se", "In", "Se", "In", "Se", "Se", "In", "Se", "In", "Se", "Se", "In", "Se", "In", "Se", "Se", "In", "Se", "In", "Se", "Se", "In", "Se", "In", "Se", "Sn", "Sn", "Sn", "Sn", "Sn", "Sn", "Sn", "Sn", "Sn", "Sn", "Sn", "Sn", "Sn", "Sn", "Sn", "Sn", "Sn", "Sn", "Sn", "Sn", "Sn", "Sn", "Sn", "Sn", "Sn", "Sn", "Sn", "Sn", "Sn", "Sn", "Sn", "Sn", "Sn", "Sn", "Sn", "Sn", "Sn", "Sn", "Sn", "Sn", "Sn", "Sn", "Sn", "Sn", "Sn", "Sn", "Sn", "Sn", "Sn", "Sn", "Sn", "Sn", "Sn", "Sn", "Sn", "Sn", "Sn", "Sn", "Sn", "Sn", "Sn", "Sn", "Sn", "Sn"], "positions_A": [[-7.172, -26.238, 25.597], [-7.184, -23.915, 24.366], [-7.188, -23.895, 21.827], [-5.224, -25.092, 20.194], [-7.207, -26.234, 18.772], [-9.194, -22.757, 25.602], [-9.2, -20.43, 24.38], [-9.193, -20.418, 21.843], [-7.216, -21.583, 20.167], [-9.216, -22.765, 18.812], [-11.212, -19.261, 25.596], [-11.211, -16.94, 24.358], [-11.201, -16.922, 21.823], [-9.214, -18.132, 20.169], [-11.228, -19.257, 18.803], [-3.164, -26.241, 25.598], [-3.158, -23.916, 24.372], [-3.169, -23.937, 21.835], [-1.096, -25.058, 20.241], [-3.13, -26.219, 18.871], [-5.17, -22.749, 25.59], [-5.169, -20.427, 24.357], [-5.175, -20.445, 21.818], [-3.11, -21.604, 20.262], [-5.162, -22.758, 18.826], [-7.178, -19.267, 25.592], [-7.184, -16.937, 24.376], [-7.214, -16.942, 21.836], [-5.218, -18.094, 20.224], [-7.189, -19.266, 18.792], [-9.2, -15.77, 25.587], [-9.198, -13.448, 24.35], [-9.192, -13.458, 21.811], [-7.141, -14.638, 20.206], [-9.195, -15.741, 18.829], [-1.147, -22.757, 25.605], [-1.146, -20.429, 24.386], [-1.124, -20.406, 21.854], [0.876, -21.585, 20.191], [-1.139, -22.759, 18.841], [-3.162, -19.266, 25.599], [-3.15, -16.944, 24.365], [-3.157, -16.955, 21.83], [-1.118, -18.078, 20.197], [-3.157, -19.294, 18.868], [-5.163, -15.782, 25.596], [-5.173, -13.449, 24.389], [-5.165, -13.442, 21.855], [-3.148, -14.605, 20.228], [-5.145, -15.79, 18.827], [-3.148, -12.294, 25.604], [-3.154, -9.963, 24.393], [-3.134, -9.934, 21.859], [-1.173, -11.104, 20.172], [-3.173, -12.289, 18.826], [-6.74, -6.09, 16.079], [-3.42, -3.027, 16.022], [-0.165, -0.002, 15.975], [-6.502, -11.819, 16.065], [-3.178, -8.743, 15.924], [0.109, -5.661, 15.988], [-2.919, -14.45, 15.91], [0.358, -11.389, 15.997], [-2.476, -11.561, 15.325], [0.777, -8.493, 15.318], [-6.057, -8.935, 15.371], [-6.243, -3.304, 15.266], [1.038, -14.155, 15.251], [-5.777, -14.574, 15.292], [-2.743, -5.855, 15.342], [0.543, -2.811, 15.286], [-5.005, -6.004, 13.291], [-1.733, -2.952, 13.291], [-8.53, -3.388, 13.291], [-4.754, -11.673, 13.291], [-1.481, -8.621, 13.291], [-8.278, -9.057, 13.291], [-1.229, -14.289, 13.291], [2.043, -11.237, 13.291], [-0.97, -11.43, 12.578], [2.303, -8.378, 12.578], [-4.494, -8.814, 12.578], [-4.746, -3.146, 12.578], [2.555, -14.046, 12.578], [-4.242, -14.482, 12.578], [-1.222, -5.762, 12.578], [-8.018, -6.198, 12.578], [-3.466, -5.905, 10.434], [-0.193, -2.852, 10.434], [-6.99, -3.288, 10.434], [-3.214, -11.573, 10.434], [0.059, -8.521, 10.434], [-6.738, -8.957, 10.434], [0.31, -14.189, 10.434], [-6.486, -14.625, 10.434], [0.57, -11.33, 9.668], [-6.227, -11.766, 9.668], [-2.954, -8.714, 9.668], [-3.206, -3.046, 9.668], [-10.003, -3.482, 9.668], [-2.703, -14.383, 9.668], [0.318, -5.662, 9.668], [-6.479, -6.098, 9.668], [-1.926, -5.805, 7.67], [-8.723, -6.241, 7.67], [-5.45, -3.189, 7.67], [-1.674, -11.473, 7.67], [1.598, -8.421, 7.67], [-5.198, -8.857, 7.67], [1.85, -14.089, 7.67], [-4.947, -14.525, 7.67], [2.11, -11.231, 7.0], [-4.687, -11.667, 7.0], [-1.414, -8.614, 7.0], [-1.666, -2.946, 7.0], [-8.463, -3.382, 7.0], [-1.163, -14.283, 7.0], [-8.212, -9.05, 7.0], [-4.939, -5.998, 7.0]]}, "structure_after_dft": {"cell_A": [[-10.07, -3.488, 0.0], [4.028, -13.953, 0.0], [0.0, 0.0, 32.605]], "symbols": ["Se", "In", "Se", "In", "Se", "Se", "In", "Se", "In", "Se", "Se", "In", "Se", "In", "Se", "Se", "In", "Se", "In", "Se", "Se", "In", "Se", "In", "Se", "Se", "In", "Se", "In", "Se", "Se", "In", "Se", "In", "Se", "Se", "In", "Se", "In", "Se", "Se", "In", "Se", "In", "Se", "Se", "In", "Se", "In", "Se", "Se", "In", "Se", "In", "Se", "Sn", "Sn", "Sn", "Sn", "Sn", "Sn", "Sn", "Sn", "Sn", "Sn", "Sn", "Sn", "Sn", "Sn", "Sn", "Sn", "Sn", "Sn", "Sn", "Sn", "Sn", "Sn", "Sn", "Sn", "Sn", "Sn", "Sn", "Sn", "Sn", "Sn", "Sn", "Sn", "Sn", "Sn", "Sn", "Sn", "Sn", "Sn", "Sn", "Sn", "Sn", "Sn", "Sn", "Sn", "Sn", "Sn", "Sn", "Sn", "Sn", "Sn", "Sn", "Sn", "Sn", "Sn", "Sn", "Sn", "Sn", "Sn", "Sn", "Sn", "Sn", "Sn", "Sn", "Sn"], "positions_A": [[-7.173, -26.23, 25.583], [-7.181, -23.917, 24.34], [-7.173, -23.884, 21.804], [-5.204, -25.082, 20.16], [-7.206, -26.235, 18.756], [-9.189, -22.756, 25.58], [-9.2, -20.425, 24.361], [-9.184, -20.415, 21.826], [-7.204, -21.573, 20.136], [-9.224, -22.748, 18.796], [-11.206, -19.258, 25.592], [-11.217, -16.937, 24.354], [-11.191, -16.925, 21.819], [-9.21, -18.132, 20.138], [-11.238, -19.25, 18.786], [-3.176, -26.26, 25.6], [-3.161, -23.938, 24.372], [-3.17, -23.92, 21.834], [-1.107, -25.052, 20.251], [-3.114, -26.233, 18.85], [-5.174, -22.758, 25.579], [-5.164, -20.435, 24.347], [-5.17, -20.445, 21.81], [-3.1, -21.575, 20.255], [-5.146, -22.742, 18.791], [-7.176, -19.271, 25.577], [-7.176, -16.939, 24.366], [-7.228, -16.943, 21.825], [-5.217, -18.093, 20.206], [-7.181, -19.269, 18.75], [-9.199, -15.79, 25.589], [-9.204, -13.473, 24.344], [-9.19, -13.446, 21.8], [-7.151, -14.64, 20.203], [-9.199, -15.748, 18.795], [-1.151, -22.762, 25.601], [-1.151, -20.432, 24.389], [-1.11, -20.393, 21.86], [0.884, -21.571, 20.19], [-1.131, -22.75, 18.852], [-3.165, -19.268, 25.599], [-3.148, -16.939, 24.371], [-3.163, -16.965, 21.839], [-1.123, -18.067, 20.198], [-3.147, -19.264, 18.839], [-5.164, -15.781, 25.602], [-5.169, -13.449, 24.397], [-5.172, -13.447, 21.862], [-3.154, -14.607, 20.226], [-5.154, -15.782, 18.811], [-3.149, -12.284, 25.61], [-3.153, -9.96, 24.391], [-3.13, -9.937, 21.857], [-1.162, -11.109, 20.166], [-3.181, -12.276, 18.828], [-6.697, -6.099, 16.044], [-3.368, -3.032, 16.112], [-0.15, 0.017, 16.0], [-6.452, -11.801, 16.042], [-3.13, -8.731, 15.987], [0.111, -5.654, 15.97], [-2.884, -14.429, 15.942], [0.37, -11.366, 15.97], [-2.458, -11.544, 15.33], [0.816, -8.477, 15.327], [-5.987, -8.928, 15.334], [-6.184, -3.286, 15.29], [1.065, -14.164, 15.282], [-5.73, -14.572, 15.307], [-2.719, -5.847, 15.323], [0.567, -2.788, 15.316], [-5.005, -6.004, 13.308], [-1.733, -2.952, 13.308], [-8.53, -3.388, 13.308], [-4.754, -11.673, 13.308], [-1.481, -8.621, 13.308], [-8.278, -9.057, 13.308], [-1.229, -14.289, 13.308], [2.043, -11.237, 13.308], [-0.97, -11.43, 12.584], [2.303, -8.378, 12.584], [-4.494, -8.814, 12.584], [-4.746, -3.146, 12.584], [2.555, -14.046, 12.584], [-4.242, -14.482, 12.584], [-1.222, -5.762, 12.584], [-8.018, -6.198, 12.584], [-3.466, -5.905, 10.485], [-0.193, -2.852, 10.485], [-6.99, -3.288, 10.485], [-3.214, -11.573, 10.485], [0.059, -8.521, 10.485], [-6.738, -8.957, 10.485], [0.31, -14.189, 10.485], [-6.486, -14.625, 10.485], [0.57, -11.33, 9.652], [-6.227, -11.766, 9.652], [-2.954, -8.714, 9.652], [-3.206, -3.046, 9.652], [-10.003, -3.482, 9.652], [-2.703, -14.383, 9.652], [0.318, -5.662, 9.652], [-6.479, -6.098, 9.652], [-1.926, -5.805, 7.679], [-8.723, -6.241, 7.679], [-5.45, -3.189, 7.679], [-1.674, -11.473, 7.679], [1.598, -8.421, 7.679], [-5.198, -8.857, 7.679], [1.85, -14.089, 7.679], [-4.947, -14.525, 7.679], [2.11, -11.231, 6.984], [-4.687, -11.667, 6.984], [-1.414, -8.614, 6.984], [-1.666, -2.946, 6.984], [-8.463, -3.382, 6.984], [-1.163, -14.283, 6.984], [-8.212, -9.05, 6.984], [-4.939, -5.998, 6.984]]}}, {"contact_thickness": "10 planes", "contact_strains": [0.025, -0.0322], "area_A2": 154.55, "weight": 0.5, "values": {"electron_barrier_eV": -0.475, "hole_barrier_eV": 2.013, "work_function_of_slab_underside_eV": 4.235, "vacuum_level_change_on_adding_sheet_eV": -0.402, "rigid_work_of_separation_J_per_m2": 0.486, "spacing_between_outer_planes_A": 2.738}, "largest_force_eV_per_A": 0.007, "structure_from_learned_potential": {"cell_A": [[-10.07, -3.488, 0.0], [4.028, -13.953, 0.0], [0.0, 0.0, 35.386]], "symbols": ["Se", "In", "Se", "In", "Se", "Se", "In", "Se", "In", "Se", "Se", "In", "Se", "In", "Se", "Se", "In", "Se", "In", "Se", "Se", "In", "Se", "In", "Se", "Se", "In", "Se", "In", "Se", "Se", "In", "Se", "In", "Se", "Se", "In", "Se", "In", "Se", "Se", "In", "Se", "In", "Se", "Se", "In", "Se", "In", "Se", "Se", "In", "Se", "In", "Se", "Sn", "Sn", "Sn", "Sn", "Sn", "Sn", "Sn", "Sn", "Sn", "Sn", "Sn", "Sn", "Sn", "Sn", "Sn", "Sn", "Sn", "Sn", "Sn", "Sn", "Sn", "Sn", "Sn", "Sn", "Sn", "Sn", "Sn", "Sn", "Sn", "Sn", "Sn", "Sn", "Sn", "Sn", "Sn", "Sn", "Sn", "Sn", "Sn", "Sn", "Sn", "Sn", "Sn", "Sn", "Sn", "Sn", "Sn", "Sn", "Sn", "Sn", "Sn", "Sn", "Sn", "Sn", "Sn", "Sn", "Sn", "Sn", "Sn", "Sn", "Sn", "Sn", "Sn", "Sn", "Sn", "Sn", "Sn", "Sn", "Sn", "Sn", "Sn", "Sn", "Sn", "Sn", "Sn", "Sn", "Sn", "Sn", "Sn", "Sn"], "positions_A": [[-8.675, -21.439, 28.367], [-8.675, -19.117, 27.13], [-8.667, -19.12, 24.59], [-6.626, -20.32, 22.988], [-8.672, -21.412, 21.591], [-10.676, -17.955, 28.378], [-10.687, -15.631, 27.151], [-10.694, -15.605, 24.611], [-8.739, -16.791, 22.971], [-10.709, -17.952, 21.55], [-12.699, -14.472, 28.381], [-12.705, -12.145, 27.156], [-12.689, -12.128, 24.619], [-10.709, -13.303, 22.938], [-12.724, -14.482, 21.594], [-4.639, -21.448, 28.375], [-4.648, -19.118, 27.164], [-4.647, -19.11, 24.628], [-2.631, -20.273, 23.013], [-4.621, -21.453, 21.597], [-6.667, -17.957, 28.375], [-6.661, -15.63, 27.148], [-6.67, -15.655, 24.61], [-4.59, -16.77, 23.014], [-6.642, -17.934, 21.666], [-8.672, -14.464, 28.371], [-8.676, -12.141, 27.138], [-8.685, -12.153, 24.598], [-6.636, -13.323, 23.04], [-8.668, -14.472, 21.58], [-10.684, -10.983, 28.375], [-10.686, -8.654, 27.157], [-10.72, -8.662, 24.615], [-8.725, -9.807, 22.996], [-10.696, -10.978, 21.562], [-2.625, -17.962, 28.38], [-2.631, -15.63, 27.173], [-2.606, -15.603, 24.638], [-0.636, -16.773, 22.957], [-2.64, -17.956, 21.602], [-4.651, -14.472, 28.386], [-4.65, -12.144, 27.165], [-4.634, -12.132, 24.631], [-2.622, -13.301, 22.976], [-4.637, -14.469, 21.614], [-6.666, -10.982, 28.378], [-6.654, -8.66, 27.146], [-6.665, -8.673, 24.61], [-4.615, -9.796, 23.002], [-6.663, -11.007, 21.652], [-4.647, -7.489, 28.376], [-4.645, -5.168, 27.138], [-4.636, -5.153, 24.602], [-2.654, -6.352, 22.937], [-4.667, -7.499, 21.584], [-6.654, -6.172, 18.749], [-3.389, -3.116, 18.763], [-0.167, -0.048, 18.875], [-6.444, -11.764, 18.868], [-3.134, -8.694, 18.871], [0.124, -5.659, 18.822], [-2.905, -14.418, 18.814], [0.384, -11.322, 18.754], [-2.489, -11.536, 18.138], [0.824, -8.457, 18.067], [-5.946, -8.974, 18.031], [-6.246, -3.277, 18.113], [1.066, -14.165, 18.101], [-5.755, -14.611, 18.12], [-2.694, -5.888, 18.02], [0.561, -2.798, 18.054], [-5.005, -6.004, 16.103], [-1.733, -2.952, 16.103], [-8.53, -3.388, 16.103], [-4.754, -11.673, 16.103], [-1.481, -8.621, 16.103], [-8.278, -9.057, 16.103], [-1.229, -14.289, 16.103], [2.043, -11.237, 16.103], [-0.97, -11.43, 15.332], [2.303, -8.378, 15.332], [-4.494, -8.814, 15.332], [-4.746, -3.146, 15.332], [2.555, -14.046, 15.332], [-4.242, -14.482, 15.332], [-1.222, -5.762, 15.332], [-8.018, -6.198, 15.332], [-3.466, -5.905, 13.297], [-0.193, -2.852, 13.297], [-6.99, -3.288, 13.297], [-3.214, -11.573, 13.297], [0.059, -8.521, 13.297], [-6.738, -8.957, 13.297], [0.31, -14.189, 13.297], [-6.486, -14.625, 13.297], [0.57, -11.33, 12.508], [-6.227, -11.766, 12.508], [-2.954, -8.714, 12.508], [-3.206, -3.046, 12.508], [-10.003, -3.482, 12.508], [-2.703, -14.383, 12.508], [0.318, -5.662, 12.508], [-6.479, -6.098, 12.508], [-1.926, -5.805, 10.426], [-8.723, -6.241, 10.426], [-5.45, -3.189, 10.426], [-1.674, -11.473, 10.426], [1.598, -8.421, 10.426], [-5.198, -8.857, 10.426], [1.85, -14.089, 10.426], [-4.947, -14.525, 10.426], [2.11, -11.231, 9.67], [-4.687, -11.667, 9.67], [-1.414, -8.614, 9.67], [-1.666, -2.946, 9.67], [-8.463, -3.382, 9.67], [-1.163, -14.283, 9.67], [-8.212, -9.05, 9.67], [-4.939, -5.998, 9.67], [-0.386, -5.705, 7.673], [-7.183, -6.141, 7.673], [-3.91, -3.089, 7.673], [-0.134, -11.373, 7.673], [-6.931, -11.809, 7.673], [-3.659, -8.757, 7.673], [3.39, -13.989, 7.673], [-3.407, -14.425, 7.673], [-6.42, -14.619, 7.0], [-3.147, -11.567, 7.0], [0.125, -8.515, 7.0], [-0.126, -2.846, 7.0], [-6.924, -3.282, 7.0], [0.377, -14.183, 7.0], [-6.672, -8.951, 7.0], [-3.399, -5.898, 7.0]]}, "structure_after_dft": {"cell_A": [[-10.07, -3.488, 0.0], [4.028, -13.953, 0.0], [0.0, 0.0, 35.386]], "symbols": ["Se", "In", "Se", "In", "Se", "Se", "In", "Se", "In", "Se", "Se", "In", "Se", "In", "Se", "Se", "In", "Se", "In", "Se", "Se", "In", "Se", "In", "Se", "Se", "In", "Se", "In", "Se", "Se", "In", "Se", "In", "Se", "Se", "In", "Se", "In", "Se", "Se", "In", "Se", "In", "Se", "Se", "In", "Se", "In", "Se", "Se", "In", "Se", "In", "Se", "Sn", "Sn", "Sn", "Sn", "Sn", "Sn", "Sn", "Sn", "Sn", "Sn", "Sn", "Sn", "Sn", "Sn", "Sn", "Sn", "Sn", "Sn", "Sn", "Sn", "Sn", "Sn", "Sn", "Sn", "Sn", "Sn", "Sn", "Sn", "Sn", "Sn", "Sn", "Sn", "Sn", "Sn", "Sn", "Sn", "Sn", "Sn", "Sn", "Sn", "Sn", "Sn", "Sn", "Sn", "Sn", "Sn", "Sn", "Sn", "Sn", "Sn", "Sn", "Sn", "Sn", "Sn", "Sn", "Sn", "Sn", "Sn", "Sn", "Sn", "Sn", "Sn", "Sn", "Sn", "Sn", "Sn", "Sn", "Sn", "Sn", "Sn", "Sn", "Sn", "Sn", "Sn", "Sn", "Sn", "Sn", "Sn", "Sn", "Sn"], "positions_A": [[-8.677, -21.468, 28.307], [-8.684, -19.149, 27.063], [-8.656, -19.103, 24.519], [-6.618, -20.304, 22.913], [-8.663, -21.395, 21.492], [-10.676, -17.956, 28.313], [-10.681, -15.637, 27.082], [-10.677, -15.59, 24.544], [-8.713, -16.775, 22.892], [-10.704, -17.934, 21.477], [-12.695, -14.482, 28.318], [-12.712, -12.157, 27.088], [-12.67, -12.112, 24.551], [-10.686, -13.289, 22.86], [-12.722, -14.466, 21.537], [-4.643, -21.461, 28.316], [-4.648, -19.129, 27.11], [-4.648, -19.104, 24.573], [-2.631, -20.266, 22.939], [-4.618, -21.441, 21.503], [-6.681, -17.996, 28.328], [-6.661, -15.669, 27.1], [-6.665, -15.631, 24.559], [-4.592, -16.751, 22.981], [-6.614, -17.92, 21.584], [-8.67, -14.479, 28.312], [-8.676, -12.161, 27.068], [-8.676, -12.141, 24.528], [-6.618, -13.292, 22.972], [-8.642, -14.459, 21.483], [-10.688, -10.999, 28.302], [-10.682, -8.67, 27.081], [-10.731, -8.65, 24.537], [-8.717, -9.798, 22.905], [-10.69, -10.977, 21.464], [-2.621, -17.968, 28.319], [-2.633, -15.634, 27.122], [-2.594, -15.597, 24.586], [-0.616, -16.759, 22.887], [-2.641, -17.923, 21.548], [-4.656, -14.487, 28.338], [-4.654, -12.16, 27.117], [-4.621, -12.11, 24.586], [-2.613, -13.281, 22.933], [-4.619, -14.457, 21.558], [-6.674, -10.997, 28.324], [-6.659, -8.676, 27.086], [-6.669, -8.675, 24.552], [-4.606, -9.771, 22.956], [-6.629, -10.974, 21.566], [-4.652, -7.494, 28.306], [-4.644, -5.176, 27.063], [-4.625, -5.144, 24.529], [-2.64, -6.336, 22.852], [-4.661, -7.482, 21.503], [-6.698, -6.154, 18.7], [-3.445, -3.14, 18.692], [-0.219, -0.019, 18.772], [-6.499, -11.757, 18.772], [-3.111, -8.713, 18.954], [0.094, -5.635, 18.786], [-2.903, -14.398, 18.842], [0.344, -11.324, 18.735], [-2.516, -11.526, 18.104], [0.75, -8.444, 18.104], [-5.933, -8.944, 18.056], [-6.308, -3.248, 18.128], [0.989, -14.168, 18.139], [-5.75, -14.582, 18.104], [-2.731, -5.933, 18.045], [0.517, -2.786, 18.072], [-5.005, -6.004, 16.129], [-1.733, -2.952, 16.129], [-8.53, -3.388, 16.129], [-4.754, -11.673, 16.129], [-1.481, -8.621, 16.129], [-8.278, -9.057, 16.129], [-1.229, -14.289, 16.129], [2.043, -11.237, 16.129], [-0.97, -11.43, 15.359], [2.303, -8.378, 15.359], [-4.494, -8.814, 15.359], [-4.746, -3.146, 15.359], [2.555, -14.046, 15.359], [-4.242, -14.482, 15.359], [-1.222, -5.762, 15.359], [-8.018, -6.198, 15.359], [-3.466, -5.905, 13.308], [-0.193, -2.852, 13.308], [-6.99, -3.288, 13.308], [-3.214, -11.573, 13.308], [0.059, -8.521, 13.308], [-6.738, -8.957, 13.308], [0.31, -14.189, 13.308], [-6.486, -14.625, 13.308], [0.57, -11.33, 12.588], [-6.227, -11.766, 12.588], [-2.954, -8.714, 12.588], [-3.206, -3.046, 12.588], [-10.003, -3.482, 12.588], [-2.703, -14.383, 12.588], [0.318, -5.662, 12.588], [-6.479, -6.098, 12.588], [-1.926, -5.805, 10.525], [-8.723, -6.241, 10.525], [-5.45, -3.189, 10.525], [-1.674, -11.473, 10.525], [1.598, -8.421, 10.525], [-5.198, -8.857, 10.525], [1.85, -14.089, 10.525], [-4.947, -14.525, 10.525], [2.11, -11.231, 9.723], [-4.687, -11.667, 9.723], [-1.414, -8.614, 9.723], [-1.666, -2.946, 9.723], [-8.463, -3.382, 9.723], [-1.163, -14.283, 9.723], [-8.212, -9.05, 9.723], [-4.939, -5.998, 9.723], [-0.386, -5.705, 7.75], [-7.183, -6.141, 7.75], [-3.91, -3.089, 7.75], [-0.134, -11.373, 7.75], [-6.931, -11.809, 7.75], [-3.659, -8.757, 7.75], [3.39, -13.989, 7.75], [-3.407, -14.425, 7.75], [-6.42, -14.619, 7.112], [-3.147, -11.567, 7.112], [0.125, -8.515, 7.112], [-0.126, -2.846, 7.112], [-6.924, -3.282, 7.112], [0.377, -14.183, 7.112], [-6.672, -8.951, 7.112], [-3.399, -5.898, 7.112]]}}], "notes_on_the_results": {"known_limit": "For monolayer α-In₂Se₃ (octahedral In down) on Sn(101), the barriers depend on where in the sheet its HSE06 edges are lined up. If r²SCAN+rVV10's potential is read at the face that is away from the contact, in place of the innermost atoms, the electron barrier is about 0.28 eV higher, and the hole barrier as much lower, which is 18% of the sheet's gap. Which reading is the better is untested here, so that is an uncertainty, and not a correction. Both come from the same runs of our DFT code, and differ because the contact doesn't shift the potential evenly through the sheet.", "notes": ["the sheet is polar, so its ionisation energy and affinity are those of the side that faces the contact; on the free sheet's far side the vacuum level differs from that side's by −1.36 eV, in r²SCAN", "in the slab's own method the sheet's conduction edge lies at −0.59 eV from the Fermi level, so with 0.1 eV of smearing electrons enter that band and hold the Fermi level there; the electron barrier uses HSE06's edge with its spin–orbit shift, which lies at +0.13 eV from that one"]}, "run_times": ["starting structure from the learned potential PET-MAD, 2 runs (119 to 135 atoms): 34 to 47 s each on 16 vCPUs (AMD EPYC, Intel Xeon).", "r²SCAN+rVV10 relaxation in our DFT code, 2 runs (119 to 135 atoms): 695 to 1,350 s each on 60 vCPUs (Intel Xeon).", "r²SCAN+rVV10 single point in our DFT code, 2 runs (119 to 135 atoms): 256 to 395 s each on 60 vCPUs (Intel Xeon).", "r²SCAN+rVV10 single points on the whole and its two parts in our DFT code, 2 runs (119 to 135 atoms): 474 to 646 s each on 60 vCPUs (Intel Xeon)."]}